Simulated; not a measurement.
{"formula": "CuInO2", "space_group": "R-3m", "property": "relaxed structure and ground state", "method": {"name": "PBE+D3", "program": "dft", "in_general": "The crystal is relaxed with density functional theory in a plane-wave PAW code, using PBE+D3, with spin. That is PBE, a GGA functional, with the D3(BJ) correction for dispersion forces. DFT starts from a learned potential's guess (PET-MAD or PET-OMat) where that lies near the starting structure, and from the starting structure too where the guess goes far. A few collinear magnetic orders are tried wherever a moment survives, and the relaxation keeps the starting symmetry unless such an order lowers it. All this is at 0 K, for perfectly ordered crystals, without zero-point energy, spin–orbit coupling or a Hubbard U."}, "structure": {"cell": {"a": 3.323, "c": 17.437}, "sites": [["Cu", "3a", 0, 0, 0], ["In", "3b", 0, 0, 0.5], ["O", "6c", 0, 0, 0.1054]], "relaxed_in": "PBE+D3", "starting_structure": "a measured one from the Crystallography Open Database", "before_relaxation": {"space_group": "R-3m", "cell": {"a": 3.292, "c": 17.388}, "sites": [["Cu", "3a", 0, 0, 0], ["In", "3b", 0, 0, 0.5], ["O", "6c", 0, 0, 0.1061]]}}, "values": {"volume_Å3_per_atom": 13.9, "density_g_per_cm3": 6.28, "formation_energy_eV_per_atom": -1.111, "band_gap_eV": 0.32, "least_direct_gap_eV": 0.68, "magnetic_order": "none"}, "measured": ["Measured at an unlisted temperature: a = 3.292 Å and c = 17.388 Å (Shimode et al., Journal of Solid State Chemistry 151, 16, 2000; COD 1521924). The relaxed volume is 2.2% larger. In the measured cell, the relaxed fractional coordinates put every atom within 0.02 Å of its measured place."], "notes_on_the_results": {"notes": ["Relaxed CuInO₂: space group R-3m, 4 atoms in the primitive cell, 13.90 Å³ per atom, 6.28 g/cm³", "Neighbours: Cu has 2 O at 1.84 Å (180° apart). In has 6 O at 2.20 Å [InO₆ octahedron, angles 82 to 98°]. O has 1 Cu at 1.84 Å and 3 In at 2.20 Å. The shortest Cu–Cu distance is 3.32 Å, In–In 3.32 Å and Cu–In 3.48 Å.", "Formation energy: −1.111 eV per atom, from fcc Cu (space group Fm-3m), fcc In (space group Fm-3m, not its usual form) and O₂ molecules.", "Magnetism: no moments. No lower state came from starting with parallel or opposed spins.", "Band gap (PBE+D3): 0.32 eV, indirect, from a point near k = (0.31, 0.31, 1.5) to Γ. The least direct gap is 0.68 eV, at Γ. Here k is in the reciprocal axes of the conventional cell."]}, "run_times": {"this_calculation": ["PBE+D3 single point, 5 runs: from 1 s (4 atoms, 256 k-points, light settings) to 8 s (4 atoms, 196 k-points, spin-polarised) on 4 vCPUs, summing to 21 s.", "PBE+D3 relaxation (4 atoms, 432 k-points, 5 steps): 13 s on 4 vCPUs (Intel Xeon).", "PBE+D3 single point with band energies, 2 runs (4 atoms, 400 k-points): 2 s (bands at 33 k-points) and 4 s (bands at 214 k-points) on 4 vCPUs (Intel Xeon).", "s-dftd3, D3 dispersion energies at several volumes (4 atoms): 1 s on 4 vCPUs (AMD EPYC).", "Together these used 2.7 vCPU-minutes."]}}